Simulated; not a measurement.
{"formula": "B6Sb", "space_group": "R-3m", "property": "electric field gradients and quadrupole couplings", "method": {"name": "r²SCAN", "program": "dft", "known_error": "In our tests on 74 crystals, 83 quadrupole couplings of various elements lay typically 10% from the measured ones, and within 25% four times in five, though small ones can be far off."}, "notes": ["The gradients are for atoms at rest. Vzz is the tensor's principal value of largest size. A coupling is the size of eQVzz/h, for the isotope's tabulated quadrupole moment Q (Stone, IAEA, INDC(NDS)-0833, 2021). A site's number counts its element's sites in the structure's order.", "Spin–orbit coupling is left out, which can move the gradients at and beside Sb. In our tests it moved some heavy elements' by next to nothing, and Bi's in Bi₂Se₃ by over half.", "The remaining notes are on the crystal's structure and ground state.", "The gap in r²SCAN is typically 20 to 30% too narrow, by our tests."], "values": {"sites": {"B1": {"Vzz_1e21_V_per_m2": -1.11, "asymmetry": 0.35, "isotope": "11B", "quadrupole_coupling_size_MHz": 1.09, "highest_NQR_line_MHz": 0.554}, "B2": {"Vzz_1e21_V_per_m2": -0.31, "asymmetry": 0.61, "isotope": "11B", "quadrupole_coupling_size_MHz": 0.307, "highest_NQR_line_MHz": 0.163}, "Sb": {"Vzz_1e21_V_per_m2": 21.1, "asymmetry": 0.0, "Vzz_axis": "along c", "isotope": "121Sb", "quadrupole_coupling_size_MHz": 277, "highest_NQR_line_MHz": 83.2}}}, "structure": {"cell": {"a": 6.444, "c": 12.062}, "sites": [["B", "18h", 0.1015, 0.8985, 0.3806], ["B", "18h", 0.1418, 0.8582, 0.5275], ["Sb", "6c", 0, 0, 0.1104]], "relaxed_in": "r²SCAN", "starting_structure": "a calculated one from the Open Quantum Materials Database"}, "ground_state": {"method": "r²SCAN", "program": "dft", "energy_above_hull_meV_per_atom": 1, "magnetic_order": "none"}, "notes_on_the_results": {"notes": ["By Löwdin's projections, Sb's p orbital along the axis of Vzz holds 0.96 electrons, and the two across it 0.97 each on average. These counts move charge from anions to cations, so they compare only between sites with like neighbours, and to about 0.03 electron. In our tests an imbalance of under 0.2 electron followed the gradient poorly."]}, "run_times": {"this_property": ["r²SCAN single point with electric field gradients (14 atoms, 7×7×7 k-mesh): 6 s on 4 vCPUs (AMD EPYC).", "r²SCAN single point (14 atoms, 7×7×7 k-mesh): 9 s on 4 vCPUs (AMD EPYC).", "Together these used 60 vCPU-seconds."]}}